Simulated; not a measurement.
{"formula": "Y2FeGe4", "space_group": "Amm2", "property": "relaxed structure and formation energy", "method": {"name": "r²SCAN", "program": "dft", "known_error": "On magnetic metals in our tests, it missed measured formation enthalpies by 0.08 eV per atom and volumes by 2% on average. Its competing phases and elements may have used one too. Put on one zero, their energies agreed within 0.13 meV per atom in nine of ten, but about one magnetic run in fifty ended in another state."}, "notes": ["A learned potential took the relaxation's first steps, and DFT finished it. No distortion of lower symmetry was looked for, except any that an order of spins or orbitals brings, so the crystal may be unstable against one.", "The hull is built from a list of measured and predicted phases of these elements, in the same method. Most of those were relaxed by a learned potential and then loosely by DFT, which in a few left the potential's cell as it was.", "In our tests the cohesive energies of 22 transition metals missed by 0.4 eV per atom on average, and a compound carries its elements' errors in proportion.", "The states at the Fermi level are averaged over about 0.1 eV.", "A label such as Y1 counts that element's sites, in the structure's order.", "The formation energy is relative to hcp Y (ferromagnetic in r²SCAN, unlike the real metal; the moments lower that metal by about 40 meV per Y atom), ferromagnetic bcc Fe and diamond Ge.", "Our list of phases has no other structure of this formula, so none was compared.", "r²SCAN puts the magnetic metals Cr, Fe and Co too low in energy beside many of their compounds, so one that has been made can seem unstable, most of all where that element is among its competing phases. In our tests, the formation energies of CoSb, Co₂P, Zr₂Co, HfCo₂, FeGe, FeSi and Cr₃Si lay about 0.1 to 0.2 eV per atom above measured ones, but those of Pt's alloys with Cr or Fe (CrPt₃, FePt, FePt₃ and Fe₃Pt) lay about as far below.", "r²SCAN can give a metal moments that are too large, or that the real one lacks, and can choose the wrong order."], "caution": "Some of these results are doubtful; see the notes after them.", "structure": {"cell": {"a": 4.068, "b": 4.201, "c": 16.111}, "sites": [["Y", "2a", 0, 0, 0], ["Y", "2b", 0.5, 0, 0.2108], ["Fe", "2a", 0, 0, 0.7961], ["Ge", "2a", 0, 0, 0.3623], ["Ge", "2a", 0, 0, 0.6512], ["Ge", "2b", 0.5, 0, 0.5517], ["Ge", "2b", 0.5, 0, 0.8653]], "relaxed_in": "r²SCAN", "before_relaxation": {"source": "a calculated one, made by putting other elements into a structure from the Materials Project or the Crystallography Open Database and relaxing it with the learned potential PET-OMat", "space_group": "Amm2", "cell": {"a": 4.142, "b": 4.246, "c": 15.47}, "sites": [["Y", "2a", 0, 0, 0], ["Y", "2b", 0.5, 0, 0.2046], ["Fe", "2a", 0, 0, 0.7972], ["Ge", "2a", 0, 0, 0.3604], ["Ge", "2a", 0, 0, 0.6484], ["Ge", "2b", 0.5, 0, 0.5355], ["Ge", "2b", 0.5, 0, 0.8605]]}}, "values": {"formation_energy_eV_per_atom": -0.582, "energy_above_hull_meV_per_atom": 29, "cohesive_energy_eV_per_atom": 4.64, "band_gap_eV": 0.0, "states_at_fermi_level_per_eV_per_atom": 0.39, "unenhanced_sommerfeld_coefficient_mJ_per_K2_per_mol_of_atoms": 0.92, "density_g_per_cm3": 6.32, "volume_Å3_per_atom": 19.67, "magnetic_order": "antiferromagnetic", "kind_of_order_is_decided_in_this_method": true, "net_moment_μB_per_formula_unit": 0.0, "dimensions_of_bonding": 3, "is_polar": true, "nearest_neighbours_Å": {"Fe–Ge": 2.32, "Ge–Ge": 2.59, "Y–Ge": 2.97}, "neighbours": {"Y1": "10 Ge at 2.97 to 3.22 Å and 1 Fe at 3.29 Å", "Y2": "10 Ge at 3.08 to 3.31 Å and 4 Fe at 3.23 Å", "Fe": "5 Ge (2 at 2.32, 1 at 2.33 and 2 at 2.36 Å) and 5 Y (4 at 3.23 and 1 at 3.29 Å)", "Ge1 and Ge4": "2 Fe at 2.32 to 2.36 Å (123 to 126° apart), 4 Ge at 2.92 Å and 4 Y at 2.97 to 3.26 Å", "Ge2": "1 Fe at 2.33 Å, 2 Ge at 2.59 Å and 6 Y (4 at 3.08 and 2 at 3.22 Å)", "Ge3": "2 Ge at 2.59 Å (104° apart) and 6 Y (4 at 3.04 and 2 at 3.31 Å)"}, "shortest_distances_of_other_pairs_Å": {"Y–Y": 3.96}, "lowest_mixture_of_other_formulas": [{"formula": "Y3Ge5", "space_group": "Fdd2", "share_of_atoms": 0.571, "formation_energy_eV_per_atom": -0.774, "structure_is_from": "the Materials Project"}, {"formula": "YFe2Ge2", "space_group": "I4/mmm", "share_of_atoms": 0.357, "formation_energy_eV_per_atom": -0.473, "structure_is_from": "the Materials Project"}, {"formula": "Ge", "share_of_atoms": 0.071}], "energy_above_that_mixture_meV_per_atom": 29}, "notes_on_the_results": {"notes": ["The relaxed crystal is itself among the listed phases, one built by analogy with a form of Dy₂FeGe₄.", "Against the structure on which the magnetic orders were first compared, the lowest one's relaxation strains the crystal by up to 1.9% and shifts atoms by up to 0.07 Å."]}, "run_times": {"relaxation_and_ground_state": ["r²SCAN single point, 8 runs (7 atoms): from 12 s (64 k-points, spin-polarised) to 30 s (384 k-points, spin-polarised, light settings) on 4 vCPUs (AMD EPYC), summing to 3.1 min.", "r²SCAN single point, 14 runs (spin-polarised): from 19 s (14 atoms, 168 k-points, light settings) to 2.2 min (28 atoms, 192 k-points) on 16 vCPUs (AMD EPYC), summing to 8.8 min.", "r²SCAN relaxation, 6 runs (spin-polarised): from 20 s (7 atoms, 270 k-points, 6 steps) to 1.9 min (28 atoms, 80 k-points, 6 steps) on 16 vCPUs (AMD EPYC), summing to 6.2 min.", "r²SCAN single point with band energies (28 atoms, 192 k-points, bands at 98 k-points, spin-polarised): 5.0 min on 16 vCPUs (AMD EPYC).", "Together these used 5.5 vCPU-hours."]}}